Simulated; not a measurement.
{"step": "NiCpN* → NiN* + (Cp)*", "abbreviations": {"Cp": "cyclopentadienyl, C5H5"}, "face": "Ni₂Al₃(10-11)", "about": "Part of a network of reactions for the thermal atomic layer deposition of Ni2Al3 on itself. The slab was cut from the crystal at rev-vdW-DF2's lattice (a = 4.023, c = 4.895 Å), and is 8.5 Å thick, with its lowest 56% of atoms held and Al outermost. In rev-vdW-DF2 it had the lowest surface energy of 27 endings of 9 low-index faces that aren't polar, each in its smallest cell, at chemical potentials midway between those of the film's equilibria with its two neighbouring solids. In rev-vdW-DF2's tests of this slab with Cl, CO and an adatom, a finer k-mesh than the energies' moved an energy of adsorption by up to 0.01 eV (0.9%), a wider cell (where the site was the same) by 0.01 eV (0.9%), and more held layers by 0.04 eV (2.9%), where the percentages are of those energies' mean size.", "method": "Plane-wave PAW DFT in our DFT code. rev-vdW-DF2 made the structures and vibrations, from starts that learned potentials proposed, and r²SCAN+rVV10, optB88-vdW and RPBE are single points on those structures. optB88-vdW is close kin to rev-vdW-DF2, so their agreement shows little, and RPBE has no dispersion, so it binds large fragments too weakly. A star marks what is adsorbed. Each fragment is alone in its cell on a clean face, where a film that grows is crowded and rough. Energies are electronic, with no zero-point energy unless they say so. The slab is Al60Ni30, with its lowest 50 atoms held, in a cell of 1.21 nm² by 25 Å, with a dipole correction. Its k-mesh is 2×2 shifted for structures and 3×3 for energies, which are extrapolated from a Gaussian smearing of 0.2 eV. Each energy had a search for lower electronic states. rev-vdW-DF2's also tested for a magnet, and the other methods have spin only where it found one. Wavenumbers are with the slab held still, so by the reduced mass the stretch of a bond to one of its atoms is too low, by up to about half where that atom is much the lighter. Reactants and products are each at their lowest found, and apart, from runs that aren't among those timed here. Atoms count as bonded within 1.22 times the sum of their covalent radii plus 0.1 Å, and hollows of different stacking aren't told apart.", "search": "The learned potential PET-MAD began 32 scans, and refined the lowest, which it also tried at 24 other places. Another learned potential climbed from 32 copies of the lowest tops. DFT tried 3 of the lowest paths, and a lower one may exist. Moves between sites and conformers are taken to be faster than the step. One calculator jumped between all these structures, which is the likely cause of any warning on its trajectory's energy.", "known_errors": ["Against 15 barriers of small molecules on Ru, Rh, Ir and NiAl, derived from measurements (three are those of functionals that match molecular beams, one of them RPBE), the mean absolute error was 0.41 eV (46% of the mean size) in rev-vdW-DF2, 0.50 (55%) in r²SCAN+rVV10, 0.35 (39%) in optB88-vdW and 0.16 (18%) in RPBE. On average rev-vdW-DF2 put the 7 from the gas 0.56 eV (77%) too low, the 5 splittings on the surface 0.29 eV (31%) too low and the 3 recombinations 0.28 eV (22%) too high. In rev-vdW-DF2, 29 differences between them of over 0.2 eV (0.87 on average) were 58% off, and 86% had the right sign. So rev-vdW-DF2 missed our pass mark (0.2 eV and 25%, with differences under 50% off and 85% right in sign). RPBE met it. Trends between faces are barely tested. No measured case had a halogen, a precursor or a large ligand, or was on Mo or a silicide.", "In all 26 whole reactions that were checked against tabulated enthalpies (of metal halides, carbonyls and RuO₄), all four methods put the way from the gaseous precursor to the film too far uphill, by a mean 1.6 to 1.9 eV a molecule (47% to 57% of the mean size). Their spread doesn't show this error, and how it's shared among the steps is unknown.", "A random 162 steps were searched again on PET-MAD alone, about three times as hard and from another seed. In rev-vdW-DF2 its top was over 0.1 eV lower (about 14% of a typical barrier) in 24, and that much higher in 11. Only 10 of the lower ones were converged saddles that lead to the products, and those were at most 0.5 eV lower.", "As a test of the program alone, VASP made r²SCAN+rVV10 single points on the same structures for 1099 steps of smaller fragments without spin. Its barriers differed from our DFT code's by a mean 0.004 eV (0.6% of their mean size), and by at most 0.03."], "outcome": "On the lowest proposed path DFT couldn't converge this step's saddle, so the barrier is only an estimate, which may be too high or too low. The top is no stationary point: DFT relaxed it with its reacting coordinates held where PET-MAD's path was highest, and with springs on any other bond within the adsorbate that was about to part. Its distances from the slab were held too, as a first relaxation slid away from that point or was otherwise unsound. ", "reaction_energy_eV": {"rev-vdW-DF2": 0.68, "r²SCAN+rVV10": 0.88, "optB88-vdW": 0.61, "RPBE": 0.68, "range": "0.27 eV, 38% of their mean size (0.27 eV without RPBE)", "signs": "agree"}, "in_rev-vdW-DF2": {"apart": {"NiCpN*": "Ni to 2 Al; C to 1 Al; N to 4 Al", "NiN*": "Ni to 2 Al; N to 3 Al", "(Cp)*": "C to 1 Al (×3)"}, "at_the_top": {"bonds_to_the_slab_Å": {"Ni1–Al(s)": [2.21, 2.38, 2.96, 2.96], "C8–Al(s)": [2.1], "C10–Al(s)": [2.25], "N12–Al(s)": [1.88, 1.88, 1.89]}, "own_bonds_Å": {"Ni1–C4": 2.21, "C2–C4": 1.43, "C4–C6": 1.41, "C6–C8": 1.46, "C2–C10": 1.42, "C8–C10": 1.48, "Ni1–N12": 2.02}, "bader_charge_e": -3.47, "bader_charges_e": {"Ni1": -0.34, "C2": -0.1, "C4": -0.1, "C6": -0.08, "C8": -0.48, "C10": -0.39, "N12": -2.21}, "work_function_eV": {"clean": 3.87, "with_it": 3.62}, "largest_move_of_a_slab_atom_Å": 0.86, "wavenumbers_cm-1": "94i 58 79 118 151 175 206 241 282 382 537 549 573 580 593 672 738 757 782 822 844 927 961 1016 1030 1050 1205 1250 1335 1346 1404 2994 3009 3049 3099 3131"}}, "notes": ["Past the top further bonds part, to give Ni* + (Cp)* + N*, so the path doesn't end at the equation's products, and any backward rate follows only from detailed balance."], "notes_on_the_results": {"doubts": ["The top moves an atom of the slab by 0.86 Å, so it doesn't simply lie on the face as that was cut."]}, "run_times": ["a search for a fragment's poses with the learned potential PET-MAD (102 atoms): 699 s on 16 vCPUs (AMD EPYC).", "a search for a step's saddles with the learned potential PET-MAD (102 atoms): 1,715 s on 16 vCPUs (Intel Xeon).", "rev-vdW-DF2 search for a saddle and its ends in our DFT code, with the learned potential PET-MAD choosing the steps, 3 runs (102 atoms): 977 to 7,235 s each on 16 vCPUs (AMD EPYC, Intel Xeon).", "rev-vdW-DF2 relaxation of a slab in our DFT code (90 atoms): 31 s on 16 vCPUs (AMD EPYC).", "rev-vdW-DF2 single point on a slab in our DFT code, with a search for lower electronic states, 3 runs (90 to 102 atoms): 43 to 650 s each on 16 vCPUs (Intel Xeon).", "r²SCAN+rVV10 single point on a slab in our DFT code, with a search for lower electronic states, 2 runs (90 to 102 atoms): 135 to 310 s each on 16 vCPUs (AMD EPYC, Intel Xeon).", "optB88-vdW single point on a slab in our DFT code, with a search for lower electronic states, 2 runs (90 to 102 atoms): 32 to 74 s each on 16 vCPUs (AMD EPYC, Intel Xeon).", "RPBE single point on a slab in our DFT code, with a search for lower electronic states, 2 runs (90 to 102 atoms): 42 to 98 s each on 16 vCPUs (AMD EPYC, Intel Xeon).", "searches for saddles and their ends with a learned potential, and not DFT (102 atoms): 20 s on one shared H100.", "rev-vdW-DF2 relaxation of a held top in our DFT code, with the learned potential PET-MAD choosing the steps, 2 runs (102 atoms): 85 to 317 s each on 16 vCPUs (AMD EPYC, Intel Xeon).", "rev-vdW-DF2 force constants of an adsorbate by finite differences in our DFT code, 2 runs (102 atoms): 638 to 796 s each on 16 vCPUs (Intel Xeon)."]}